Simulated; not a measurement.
{"formula": "BN", "space_group": "F-43m", "property": "a calculation that gave no result", "of": {"calculation": "a search for hops in a learned potential", "settings": {"ion": "B", "by": "interstitial"}}, "method": {"name": "a search for hops in a learned potential, for the crystal as relaxed in r²SCAN", "program": "UPET 0.3.1, and the DFT code"}, "notes": ["The remaining notes are on the crystal's structure and ground state.", "The measured crystal that matches it was made under high pressure, and may be only metastable at normal pressure.", "A real form can lie above another if it is made at high pressure or temperature. DFT can also misrank two forms, as r²SCAN puts rutile above anatase, and hcp Co above bcc.", "The gap in r²SCAN is typically 20 to 30% too narrow, by our tests."], "structure": {"cell": {"a": 3.61}, "sites": [["B", "4a", 0, 0, 0], ["N", "4c", 0.25, 0.25, 0.25]], "relaxed_in": "r²SCAN", "starting_structure": "a measured one from the Crystallography Open Database"}, "ground_state": {"method": "r²SCAN", "program": "dft", "energy_above_hull_meV_per_atom": 59, "magnetic_order": "none"}, "notes_on_the_results": {"notes": ["No barrier is given for interstitial B, since the search in the learned potential failed to reach the saddle of a hop that may decide the barrier, and a second search, in PET-OMat, gave no sound path either. So DFT had no sound path to calculate. The search ran in the learned potential PET-MAD, in a supercell of 54 atoms that repeats every 7.7 Å, with the crystal's lattice held. The interstitial and its saddles were then relaxed again in a cell of 324 atoms (13.3 Å), whose energies are given. The potential has no notion of charge. The interstitial is at (0.00, 0.00, 0.50), with 4 N at 1.53 Å and 6 B at 1.94 Å. Energies are counted from the interstitial's lowest form. The lowest hops are one in which 2 atoms move together, by 1.81 and 1.80 Å, with its saddle at 1.88 eV; one of 2.55 Å along ⟨110⟩, at 2.68 eV; another in which 2 atoms move together, by 1.81 and 1.80 Å, at 2.80 eV (1.96 in the smaller cell). Of 5 candidate hops, 3 were followed to a saddle. As the potential relaxes them, without DFT, the hops that it followed to a saddle cross the crystal in all three directions at 1.88 eV, which is at best an upper limit. That figure doesn't count as a value. Halfway along, and roughly relaxed by the potential in the smaller cell, one hop whose saddle wasn't reached lies at 2.38 eV. The search broke down there, so that is no result. Every barrier, place, length and energy here, but the perfect crystal's, comes from structures that the learned potential relaxed and DFT didn't. Fixed settings of the search for hops, unless a run says otherwise: BFGS relaxes the defect's forms to 0.015 eV/Å or for 150 steps, whichever comes first. A band starts with 5 to 9 images between its ends, and has springs of 1 eV/Å² and the improved tangent. FIRE moves it to 0.3 eV/Å or for 25 steps, and then, with its top image climbing and looser limits for the others, to 0.04 eV/Å or for 80 steps. A band that passes a resting place is split there. A top image that hasn't settled is then moved on its own, by BFGS. A hop is given up if its ends relax to other places, if over 0.12 eV/Å is left on its top image, or if an atom jumps over 2.2 Å between images. In a larger cell BFGS relaxes each form and saddle to 0.01 eV/Å or for 110 steps, with a saddle kept from moving along its band. Any band still running 120 minutes into the search is stopped, and so is any relaxation at 180 minutes. Within one search, any second potential only recalculates the energies, with no atom moved, and its figures aren't given here.", "The remaining notes are on the crystal's structure and ground state.", "The crystal lies 59 meV per atom above another structure of this formula, a measured one (COD 9008997) in space group P6_3/mmc, whose strongest bonds, judged by their lengths, form layers."]}, "run_times": {"this_calculation": ["The learned potential PET-MAD, relaxations and nudged elastic bands for an interstitial's hops (55 atoms, at least 3 paths, minima and saddles relaxed again with 325 atoms): 36 min on 16 vCPUs (AMD EPYC).", "The learned potential PET-OMat, relaxations and nudged elastic bands for an interstitial's hops (55 atoms, at least 4 paths, minima and saddles relaxed again with 325 atoms): 21 min on 16 vCPUs (AMD EPYC).", "Together these used 15 vCPU-hours."]}}